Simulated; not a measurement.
{"title": "SiHCl₃(g) → SiHCl₂* + Cl*, at two bonded surface atoms (bare Si and bare Ge) on otherwise H-covered Si(110)", "sort": "dissociative adsorption", "process": "epitaxy on Si from the vapour, or its doping, pretreatment or contamination", "equation": "SiHCl₃(g) → SiHCl₂* + Cl*", "surface": "H-covered Si(110): unreconstructed. Each dangling bond bears H, except at the reacting site. The site is two bonded surface atoms (Si and Ge), which are bare. What it costs to uncover a site isn't counted. In the equation, * marks a group on the surface.", "molecules": ["trichlorosilane"], "series": [{"series": "dissociative adsorption, as the site's atoms change (reaction: SiHCl₃(g) → SiHCl₂* + Cl*; crystal: Si; face: (110); cover of the other sites: H; site: two bonded surface atoms)", "what_changes": "the site's atoms", "here": "at two bonded surface atoms (bare Si and bare Ge)"}, {"series": "dissociative adsorption, as the face changes (reaction: SiHCl₃(g) → SiHCl₂* + Cl*; crystal: Si; cover of the other sites: H; site's atoms: Si and Ge)", "what_changes": "the face", "here": "(110), at two bonded surface atoms (bare Si and bare Ge)"}, {"series": "dissociative adsorption, as the reaction changes (crystal: Si; face: (110); cover of the other sites: H; at two bonded surface atoms (bare Si and bare Ge))", "what_changes": "the reaction", "here": "SiHCl₃(g) → SiHCl₂* + Cl*"}], "method": {"slab": "The slab has 5 atomic layers, and was built at the bulk's r²SCAN+rVV10 lattice constants. Its lowest layer is held, as is the underside's ending of H. The top's reconstruction and cover were chosen, and weren't tested against others. For this record DFT relaxed all but the 24 held atoms of the slab's 82 (GeSi₅₉H₂₂), in a periodic cell of 11.53 by 10.87 Å at 90° (1.25 nm²) that is 27.5 Å high.", "dft": "Plane-wave PAW DFT in our DFT code, with a cutoff of 510 eV (around which the plane waves fade out), a 2×2 mesh of k-points shifted from Γ by 0.5 and 0.5 of a step, Gaussian smearing of 0.02 eV and a dipole correction. Each gas is one molecule in a box, at the same cutoff. Structures were converged on r²SCAN+rVV10's own forces, to 0.03 eV/Å unless a doubt says otherwise, by our optimiser, in which a learned potential only chooses the next point. Each energy is then a single point with a search for lower electronic states, magnetic ones included. The values in HSE06-D3(BJ), rev-vdW-DF2 and RPBE are such single points on r²SCAN+rVV10's structures, and not those methods' own minima or saddles. RPBE has no dispersion term, so can put a state that dispersion binds, as it does a large adsorbed molecule, far too high.", "search": "Paths were searched with the potential PET-MAD (PET-MAD-S 1.6, learned from r²SCAN without spin), with D3(BJ) added. From 2 choices of reacting atoms it relaxed 99 poses with the bonds half made, tried to climb from 13 of them to saddles, and drove the bonds from 10 other starts, and found 7 paths, repeats included. The choices were of these sorts: SiHCl₂ goes to the Si atom and Cl to the Ge atom; SiHCl₂ goes to the Ge atom and Cl to the Si atom. 3 of the lowest paths were then tried in DFT. The record gives one that runs downhill from the gas if there is one, and otherwise the lowest, preferring those without side reactions. Each saddle has a negative curvature in DFT, and was followed down on both sides. A lower path, or another reaction altogether, may exist. Any barrier between the gas and the path's start wasn't searched for in DFT.", "clusters": "A value “on a cluster” is the slab's in HSE06-D3(BJ), plus the named method's less HSE06-D3(BJ)'s on H13Cl3GeSi6, which is cut from each structure around the reacting atoms, with H on its 10 cut bonds. A gas is its own cluster. Those runs are our DFT code's, all-electron and scalar-relativistic, with the functionals in x2c-TZVPPall with added diffuse functions, and with no counterpoise correction. CCSD(T) is on restricted Hartree–Fock orbitals, with a frozen core and frozen natural orbitals, in x2c-TZVPPall, and MP2 adds the step to x2c-QZVPPall with diffuse functions, without extrapolating. Whatever the cluster leaves out, such as most of a molecule's binding by dispersion, stays the hybrid's. As a test of the cut, the change from r²SCAN+rVV10 to HSE06-D3(BJ) in the barrier differs by 0.02 eV between cluster and slab, or 7% of that value.", "zero_point_terms": "They are harmonic, from the vibrations of 13 atoms at and around the reacting bonds, with all the others held. Each is for r²SCAN+rVV10's own states, and needn't suit a method whose value is between others.", "warnings": "The optimiser's points go through the program's interface for dynamics, which can warn of a trajectory's energy whenever the search jumps to an unrelated structure. A real change of electronic state at a given structure shows against its single point, and is then listed as a doubt."}, "known_errors": ["This sort of step missed our check against measurements. Against 3 measured activation energies of hydrides' and HCl's sticking on Si(001) and Ge(001), with zero-point terms added and the lowest of our mechanisms for each, r²SCAN+rVV10 was off by 0.33 eV on average (98% of their mean size), and too low in each. On the same structures the error was 0.26 eV (77%) in HSE06-D3(BJ), 0.21 eV (62%) in rev-vdW-DF2, 0.19 eV (57%) in RPBE. An apparent activation energy of sticking is only a rough measure of the saddle's energy from the gas.", "In 94 random steps of this kind, a second search with two to four times the tries found a path more than 0.1 eV lower, or one with no barrier, in 6, where barriers averaged 1.0 eV. Six slower ones hadn't ended, and neither search can find a mechanism that wasn't among its routes.", "On our structures, mostly of non-metals, VASP's single points repeated 133 of r²SCAN+rVV10's barriers to 0.008 eV on average (1% of their mean size), and 159 reaction energies to 0.012 eV (1%). A finer k-mesh moved such values by under 0.01 eV on average (under 1%), and by 0.17 eV at most.", "Energies are electronic ones, extrapolated to no smearing, with no zero-point, thermal or entropy terms and no spin–orbit coupling. They hold for this slab and coverage, and the slab's size wasn't varied for this case."], "reacting_bonds": {"site_and_mechanism": "SiHCl₂ goes to the Ge atom and Cl to the Si atom", "bonds_to_form": ["Si83–Ge2", "Cl84–Si5"], "bonds_to_break": ["Si83–Cl84"]}, "outcome": "One saddle was found on the path.", "values": [{"quantity": "barrier", "definition": "The energy of the saddle less that of the path's start.", "eV": {"r²SCAN+rVV10": 0.27, "CCSD(T) on a cluster": 0.37, "HSE06-D3(BJ)": 0.29, "rev-vdW-DF2": 0.32, "RPBE": 0.48, "ωB97M-V on a cluster": 0.33}, "agreement": "The slab's 3 methods with dispersion span 0.05 eV, or 19% of r²SCAN+rVV10's value.", "zero_point_term_to_add_eV": {"r²SCAN+rVV10": 0.0}}, {"quantity": "saddle's energy from the gas", "definition": "The energy of the saddle less that of the reactants apart. It's negative where the saddle lies below the gas's level.", "eV": {"r²SCAN+rVV10": -0.09, "CCSD(T) on a cluster": -0.07, "HSE06-D3(BJ)": -0.24, "rev-vdW-DF2": -0.04, "RPBE": 0.73, "ωB97M-V on a cluster": -0.16}, "agreement": "The slab's 3 methods with dispersion agree on the sign, and span 0.20 eV. RPBE, without dispersion, has the opposite sign to r²SCAN+rVV10.", "zero_point_term_to_add_eV": {"r²SCAN+rVV10": 0.01}}, {"quantity": "reverse barrier", "definition": "The energy of the saddle less that of the path's end.", "eV": {"r²SCAN+rVV10": 2.02, "CCSD(T) on a cluster": 2.18, "HSE06-D3(BJ)": 2.09, "rev-vdW-DF2": 1.84, "RPBE": 1.67, "ωB97M-V on a cluster": 2.11}, "agreement": "The slab's 3 methods with dispersion span 0.25 eV, or 12% of r²SCAN+rVV10's value.", "zero_point_term_to_add_eV": {"r²SCAN+rVV10": -0.03}}, {"quantity": "largest rise", "definition": "Each method's own largest rise from one state to a later one, between the reactants and the products, among the states that it calculated. In r²SCAN+rVV10 it's from the path's start to the saddle.", "eV": {"r²SCAN+rVV10": 0.27, "CCSD(T) on a cluster": 0.37, "HSE06-D3(BJ)": 0.29, "rev-vdW-DF2": 0.32, "RPBE": 0.73, "ωB97M-V on a cluster": 0.33}, "agreement": "The slab's 3 methods with dispersion span 0.05 eV, or 19% of r²SCAN+rVV10's value.", "zero_point_term_to_add_eV": {"r²SCAN+rVV10": 0.0}}, {"quantity": "adsorption energy", "definition": "The energy of the path's start less that of the reactants apart. It's negative where the gas binds, before it reacts. Only places near the reacting sites were searched.", "eV": {"r²SCAN+rVV10": -0.36, "CCSD(T) on a cluster": -0.44, "HSE06-D3(BJ)": -0.53, "rev-vdW-DF2": -0.36, "RPBE": 0.25, "ωB97M-V on a cluster": -0.49}, "agreement": "The slab's 3 methods with dispersion agree on the sign, and span 0.17 eV, or 47% of r²SCAN+rVV10's value. RPBE, without dispersion, has the opposite sign to r²SCAN+rVV10.", "zero_point_term_to_add_eV": {"r²SCAN+rVV10": 0.01}}, {"quantity": "reaction energy", "definition": "The energy of the path's end less that of the reactants apart. It's negative where the step releases energy. The product is the minimum in which this path ends, and may not be the lowest.", "eV": {"r²SCAN+rVV10": -2.11, "CCSD(T) on a cluster": -2.25, "HSE06-D3(BJ)": -2.33, "rev-vdW-DF2": -1.87, "RPBE": -0.94, "ωB97M-V on a cluster": -2.27}, "agreement": "The slab's 3 methods with dispersion agree on the sign, and span 0.46 eV, or 22% of r²SCAN+rVV10's value. RPBE, without dispersion, has the same sign as r²SCAN+rVV10.", "zero_point_term_to_add_eV": {"r²SCAN+rVV10": 0.04}}], "rate_constants": {"about": "log₁₀ of rates in s⁻¹ over one saddle at one site, by harmonic transition-state theory. Each takes its method's energies, and r²SCAN+rVV10's quantum vibrations of the atoms that the zero-point terms cover, with those under 50 cm⁻¹ raised to that. The spread is that of the methods with dispersion. It isn't the whole error, since tunnelling, other paths, anharmonic motion and the other atoms' entropy are left out. None is given where a barrier is too low for the theory, or from a molecule that the method binds by under 3kT. They haven't been checked against measurements, and aren't rates of growth or etching.", "tables": [{"of": "From the gas over the saddle. It's for a free site and an ideal gas at 1 Torr, and holds while adsorbed molecules mostly desorb again. None is given where they would mostly fill the site.", "rates": [{"celsius": 400, "log10_per_second": {"r²SCAN+rVV10": 0.9, "CCSD(T) on a cluster": 0.7, "HSE06-D3(BJ)": 2.0, "rev-vdW-DF2": 0.5, "RPBE": -5.3, "ωB97M-V on a cluster": 1.4}, "spread_in_decades": 1.5}, {"celsius": 600, "log10_per_second": {"r²SCAN+rVV10": 0.9, "CCSD(T) on a cluster": 0.8, "HSE06-D3(BJ)": 1.8, "rev-vdW-DF2": 0.6, "RPBE": -3.8, "ωB97M-V on a cluster": 1.3}, "spread_in_decades": 1.2}, {"celsius": 800, "log10_per_second": {"r²SCAN+rVV10": 1.0, "CCSD(T) on a cluster": 0.9, "HSE06-D3(BJ)": 1.7, "rev-vdW-DF2": 0.7, "RPBE": -2.8, "ωB97M-V on a cluster": 1.3}, "spread_in_decades": 1.0}, {"celsius": 1000, "log10_per_second": {"r²SCAN+rVV10": 1.1, "CCSD(T) on a cluster": 1.0, "HSE06-D3(BJ)": 1.7, "rev-vdW-DF2": 0.9, "RPBE": -2.2, "ωB97M-V on a cluster": 1.4}, "spread_in_decades": 0.8}]}, {"of": "From the path's start over the saddle. The molecule can desorb instead, so this doesn't rank gases by how readily they react.", "rates": [{"celsius": 400, "log10_per_second": {"r²SCAN+rVV10": 9.6, "CCSD(T) on a cluster": 8.9, "HSE06-D3(BJ)": 9.5, "rev-vdW-DF2": 9.2, "RPBE": null, "ωB97M-V on a cluster": 9.2}, "spread_in_decades": 0.7}, {"celsius": 600, "log10_per_second": {"r²SCAN+rVV10": 10.0, "CCSD(T) on a cluster": 9.5, "HSE06-D3(BJ)": 10.0, "rev-vdW-DF2": 9.8, "RPBE": null, "ωB97M-V on a cluster": 9.7}, "spread_in_decades": 0.5}, {"celsius": 800, "log10_per_second": {"r²SCAN+rVV10": 10.3, "CCSD(T) on a cluster": 9.9, "HSE06-D3(BJ)": 10.3, "rev-vdW-DF2": 10.1, "RPBE": null, "ωB97M-V on a cluster": 10.1}, "spread_in_decades": 0.4}, {"celsius": 1000, "log10_per_second": {"r²SCAN+rVV10": 10.5, "CCSD(T) on a cluster": 10.1, "HSE06-D3(BJ)": 10.5, "rev-vdW-DF2": 10.3, "RPBE": null, "ωB97M-V on a cluster": 10.3}, "spread_in_decades": 0.4}]}, {"of": "Backwards from the path's end over the saddle.", "rates": [{"celsius": 400, "log10_per_second": {"r²SCAN+rVV10": -2.3, "CCSD(T) on a cluster": -3.5, "HSE06-D3(BJ)": -2.8, "rev-vdW-DF2": -0.9, "RPBE": 0.4, "ωB97M-V on a cluster": -3.0}, "spread_in_decades": 2.6}, {"celsius": 600, "log10_per_second": {"r²SCAN+rVV10": 1.2, "CCSD(T) on a cluster": 0.2, "HSE06-D3(BJ)": 0.8, "rev-vdW-DF2": 2.2, "RPBE": 3.2, "ωB97M-V on a cluster": 0.7}, "spread_in_decades": 2.0}, {"celsius": 800, "log10_per_second": {"r²SCAN+rVV10": 3.3, "CCSD(T) on a cluster": 2.6, "HSE06-D3(BJ)": 3.0, "rev-vdW-DF2": 4.2, "RPBE": 5.0, "ωB97M-V on a cluster": 2.9}, "spread_in_decades": 1.6}, {"celsius": 1000, "log10_per_second": {"r²SCAN+rVV10": 4.8, "CCSD(T) on a cluster": 4.2, "HSE06-D3(BJ)": 4.5, "rev-vdW-DF2": 5.6, "RPBE": 6.2, "ωB97M-V on a cluster": 4.5}, "spread_in_decades": 1.4}]}]}, "states": {"about": "All of these are r²SCAN+rVV10's, unless a key names another method. An atom's number is its place in the cell, and a bonded neighbour is any atom within about 1.3 times the sum of the covalent radii, which at a saddle can be a mere contact. Energies count from the surface before the step, with any arriving gas far away. An imaginary wavenumber is from DFT's curvature along a direction that the optimiser's model gave, so its size is a lower limit. Stiff vibrations are the harmonic ones above 1300 cm⁻¹, of the atoms around the reacting bonds alone. Bader's charges are left out where their basins were doubtful, and on a slab with covalent bonds between like atoms, where their signs can mislead. Löwdin's are on another scale, and are too positive by the electrons that their orbitals miss, as their mean shows. A slab's gap and edges are those of the whole thin slab at its k-points, surface states and underside included, so they aren't the material's own. Those points omit Γ, so they can overstate even the slab's gap, and serve only to compare states. Where a molecule has no bound empty level, its LUMO is a state of its box. The dipole is the whole cell's, and is positive where its positive end is on top.", "in_order": [{"state": "the surface before the step", "is": "a minimum", "stiff_vibrations_per_cm": [2132, 2157], "bonded_neighbours_Å": {"Ge2": "Si5 2.35, Si4 2.44, Si14 2.51", "Si5": "Si17 2.33, Si3 2.33, Ge2 2.35"}, "loewdin_charges_e": {"Ge2": -0.17, "Si5": 0.23, "mean of all atoms": 0.04}, "gap_eV": {"r²SCAN+rVV10": 1.13, "HSE06-D3(BJ)": 1.54}, "band_edges_from_the_vacuum_eV": {"r²SCAN+rVV10": {"highest_filled": -5.25, "lowest_empty": -4.12}, "HSE06-D3(BJ)": {"highest_filled": -5.45, "lowest_empty": -3.91}}, "dipole_e_Å": -0.06}, {"state": "the arriving gas", "is": "a molecule of SiHCl₃", "lengths_Å": {"Si83–Cl84": 2.03}, "stiff_vibrations_per_cm": [2303], "bonded_neighbours_Å": {"Si83": "H87 1.47, Cl86 2.03, Cl84 2.03, Cl85 2.03", "Cl84": "Si83 2.03"}, "loewdin_charges_e": {"Si83": 1.09, "Cl84": -0.22, "mean of all atoms": 0.07}, "homo_lumo_gap_eV": {"r²SCAN+rVV10": 7.45, "HSE06-D3(BJ)": 8.21}}, {"state": "the path's start", "is": "a minimum", "energy_eV": -0.36, "lengths_Å": {"Si83–Ge2": 3.85, "Cl84–Si5": 3.12, "Si83–Cl84": 2.06}, "stiff_vibrations_per_cm": [2134, 2144, 2313], "bonded_neighbours_Å": {"Ge2": "Si5 2.35, Si4 2.44, Si14 2.49", "Si5": "Si17 2.34, Si3 2.34, Ge2 2.35", "Si83": "H87 1.46, Cl86 2.02, Cl85 2.03, Cl84 2.06", "Cl84": "Si83 2.06"}, "loewdin_charges_e": {"Ge2": -0.22, "Si5": 0.24, "Si83": 1.06, "Cl84": -0.19, "mean of all atoms": 0.04}, "gap_eV": {"r²SCAN+rVV10": 1.28, "HSE06-D3(BJ)": 1.69}, "dipole_e_Å": 0.03}, {"state": "the saddle", "is": "a saddle", "energy_eV": -0.09, "lengths_Å": {"Si83–Ge2": 2.97, "Cl84–Si5": 2.37, "Si83–Cl84": 2.21}, "angles_deg": {"Cl84–Si83–Ge2": 78, "Si83–Cl84–Si5": 98}, "imaginary_wavenumber_per_cm": 90, "stiff_vibrations_per_cm": [2141, 2144, 2291], "bonded_neighbours_Å": {"Ge2": "Si5 2.36, Si4 2.41, Si14 2.41, Si83 2.97", "Si5": "Si17 2.33, Si3 2.34, Ge2 2.36, Cl84 2.37", "Si83": "H87 1.46, Cl86 2.03, Cl85 2.07, Cl84 2.21, Ge2 2.97", "Cl84": "Si83 2.21, Si5 2.37"}, "loewdin_charges_e": {"Ge2": -0.27, "Si5": 0.29, "Si83": 0.97, "Cl84": -0.07, "mean of all atoms": 0.04}, "gap_eV": {"r²SCAN+rVV10": 1.83, "HSE06-D3(BJ)": 2.24}, "dipole_e_Å": -0.11}, {"state": "the path's end", "is": "a minimum", "energy_eV": -2.11, "lengths_Å": {"Si83–Ge2": 2.4, "Cl84–Si5": 2.09, "Si83–Cl84": 4.2}, "stiff_vibrations_per_cm": [2167, 2177, 2256], "bonded_neighbours_Å": {"Ge2": "Si5 2.38, Si4 2.39, Si14 2.40, Si83 2.40", "Si5": "Cl84 2.09, Si3 2.34, Si17 2.35, Ge2 2.38", "Si83": "H87 1.47, Cl85 2.05, Cl86 2.06, Ge2 2.40", "Cl84": "Si5 2.09"}, "loewdin_charges_e": {"Ge2": -0.16, "Si5": 0.4, "Si83": 0.82, "Cl84": -0.24, "mean of all atoms": 0.04}, "gap_eV": {"r²SCAN+rVV10": 2.06, "HSE06-D3(BJ)": 2.49}, "dipole_e_Å": -0.28}]}, "structures": {"about": "Positions in Å of the reacting groups and the atoms that hold them, with the vacuum along +z. The slab is periodic in its plane, so two bonded atoms may be printed a cell apart. The minima and saddles are r²SCAN+rVV10's.", "the path's start": "Ge2 3.74 1.09 15.30; Si3 7.64 1.34 14.81; Si4 1.94 2.68 14.88; Si5 5.56 2.35 14.51; Si14 3.89 0.06 13.04; Si17 5.73 4.10 12.97; Si83 5.45 2.41 18.48; Cl84 6.07 3.88 17.18; Cl85 6.45 2.69 20.22; Cl86 3.46 2.61 18.79; H87 5.77 1.10 17.91", "the saddle": "Ge2 3.81 1.16 15.12; Si3 7.70 1.35 14.82; Si4 1.97 2.70 14.87; Si5 5.68 2.50 14.61; Si14 3.83 -0.01 13.01; Si17 5.77 4.15 12.96; Si83 4.88 1.62 17.85; Cl84 5.58 3.43 16.78; Cl85 5.83 2.15 19.61; Cl86 2.93 1.64 18.41; H87 5.58 0.38 17.49", "the path's end": "Ge2 3.84 1.34 14.96; Si3 7.72 1.35 14.87; Si4 1.90 2.73 14.90; Si5 5.80 2.69 14.87; Si14 3.84 -0.03 12.98; Si17 5.77 4.09 12.98; Si83 3.85 0.22 17.08; Cl84 5.80 3.90 16.56; Cl85 5.55 0.64 18.14; Cl86 2.24 0.90 18.16; H87 3.74 -1.25 17.05"}, "run_times": ["relaxations with the learned potential PET-MAD and D3(BJ) (82 atoms): 34 s on 8 vCPUs (AMD EPYC).", "r²SCAN+rVV10 relaxation in our DFT code, with the learned potential PET-MAD choosing the steps, 6 runs (82 to 87 atoms): 39 to 84 s each on 16 vCPUs (AMD EPYC).", "r²SCAN+rVV10 single point in our DFT code, with a search for lower electronic states, 9 runs (82 to 87 atoms): 67 to 121 s each on 16 vCPUs (AMD EPYC, Intel Xeon).", "search for the step's paths with the learned potential PET-MAD and D3(BJ) (87 atoms): 1,309 s on 16 vCPUs (Intel Xeon).", "r²SCAN+rVV10 relaxation of a molecule in our DFT code, with the learned potential PET-MAD choosing the steps (5 atoms): 15 s on 8 vCPUs (AMD EPYC).", "r²SCAN+rVV10 single point of a molecule in our DFT code, with a search for lower electronic states (5 atoms): 18 s on 8 vCPUs (AMD EPYC).", "r²SCAN+rVV10 search for saddles and their ends in our DFT code, with the learned potential PET-MAD choosing the steps (87 atoms): 684 s on 16 vCPUs (AMD EPYC).", "rev-vdW-DF2 single point of a molecule in our DFT code, with a search for lower electronic states (5 atoms): 12 s on 8 vCPUs (AMD EPYC).", "RPBE single point of a molecule in our DFT code, with a search for lower electronic states (5 atoms): 7 s on 8 vCPUs (AMD EPYC).", "HSE06-D3(BJ) single point of a molecule in our DFT code, with a search for lower electronic states (5 atoms): 16 s on 8 vCPUs (AMD EPYC).", "rev-vdW-DF2 single point in our DFT code, with a search for lower electronic states (82 atoms): 81 s on 16 vCPUs (AMD EPYC).", "RPBE single point in our DFT code, with a search for lower electronic states (82 atoms): 46 s on 16 vCPUs (AMD EPYC).", "HSE06-D3(BJ) single point in our DFT code, with a search for lower electronic states (82 atoms): 14 s on one H200.", "rev-vdW-DF2 single points on 3 structures in our DFT code, with a search for lower electronic states (87 atoms): 243 s on 16 vCPUs (AMD EPYC).", "RPBE single points on 3 structures in our DFT code, with a search for lower electronic states (87 atoms): 200 s on 16 vCPUs (Intel Xeon).", "HSE06-D3(BJ) single points on 3 structures in our DFT code, with a search for lower electronic states (87 atoms): 59 s on one H200.", "r²SCAN+rVV10 force constants by finite differences in our DFT code, 4 runs (82 to 87 atoms): 391 to 913 s each on 16 vCPUs (AMD EPYC, Intel Xeon).", "r²SCAN+rVV10 force constants by finite differences in our DFT code (5 atoms): 65 s on 8 vCPUs (AMD EPYC).", "single points of a molecule or a capped cluster in HSE06-D3(BJ), ωB97M-V, r²SCAN+rVV10, in a triple-zeta basis, in our DFT code, 5 runs (5 to 23 atoms): 5 to 93 s each on 8 vCPUs (AMD EPYC, Intel Xeon).", "CCSD(T) of a molecule or a capped cluster in a triple-zeta basis, with MP2 in a quadruple-zeta one, in our DFT code (18 atoms): 55 s on 16 vCPUs (AMD EPYC).", "CCSD(T) of a molecule or a capped cluster in a triple-zeta basis, with MP2 in a quadruple-zeta one, in our DFT code (5 atoms): 10 s on 8 vCPUs (AMD EPYC).", "CCSD(T) of a molecule or a capped cluster in a triple-zeta basis, with MP2 in a quadruple-zeta one, in our DFT code, 3 runs (23 atoms): 95 to 108 s each on 32 vCPUs (AMD EPYC)."]}